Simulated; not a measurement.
{"material": "amorphous SiO₂/largely crystalline HfO₂ with an oxide layer of U, at 10.9×10¹⁴ cations/cm²", "family": "thinner and thicker dipole layers between amorphous silica and largely crystalline hafnia", "design": {"dopant": "U", "codopant": null, "share": 50, "cations": 12}, "added_cations_1e14_per_cm2": {"U": 10.88}, "method": "Learned potentials made this structure. NEP89 quenched the two films, and PET-MAD relaxed them, and then, with every mass set to 25 u, melted the middle of the stack at 5000 K, held it at 3200 K for 4.5 ps, cooled it to 1400 K in 9 ps and then to 100 K, and relaxed it. r²SCAN at 500 eV (PAW, Γ point, dipole correction) then relaxed it for up to 12 steps, towards 0.12 eV/Å. Atoms tagged 0 stayed where the potentials put them, and those tagged 2 moved as one body. The undoped stacks' and crystalline oxides' values were calculated beforehand in the DFT code, with the same PAW files. A threshold shift is the vacuum step of a blank, which is the same stack with a layer of HfO₂, less this stack's. The blank's layer has as many cations as this one. What HSE06 adds to the blank is taken from a blank with eight. No cell was tested for whether bonds still join the silica to the hafnia.", "check_against_measurements": "At this dose the method failed its check. With La, Al and Y, mean shifts from the blank were 0.37 V off, where predicting no shift gives 0.29, though the three came out in the measured order. From the stack with no layer, which wasn't the check's zero, they were 0.20 V off. The measured values were interpolated or scaled from other doses, and the other elements and quantities are unchecked at this one. No measured shift was compared for U.", "limits": "There is no silicon channel, gate metal or fixed charge, and the layer was put at the interface by hand. The potentials have no explicit long-range electrostatics. PET-MAD's energies favour large dipoles more than r²SCAN's do, so it probably exaggerates differences between layers. The slab's free faces can set its gap. The melt's height is fixed by an assumed volume for each oxide, which the added thickness mostly repeats.", "note": "This is one small glass. Its step scatters from glass to glass by 0.6 to 1.2 V, depending on the layer, so only the mean of many is a prediction. A state's shares are as the DFT code divides it among the atoms, and another division would give other shares.", "zero_of_the_shifts": "The blank only adds HfO₂ to HfO₂, which should shift nothing, yet its vacuum step lies 0.41 ± 0.05 V from that of the stack with no layer, for an unknown cause. So the zero of these shifts is unsure by about that much, and those from the blank were mostly more negative than the measured ones. This layer's mean shift is negative from the blank and positive from the stack with no layer, so the calculation doesn't show which way it moves a threshold.", "threshold_shift_of_all_cells_V": {"mean": -0.301, "standard_error": 0.068, "cells": 117, "mean_from_the_stack_with_no_layer": 0.096}, "r2SCAN": {"vacuum_step_hafnia_less_silica_eV": -2.683, "slab_gap_eV": 1.667, "highest_filled_state_shares": {"Si": 0.01, "O": 0.76, "Hf": 0.0, "U": 0.23}, "lowest_empty_state_shares": {"Si": 0.0, "O": 0.11, "Hf": 0.01, "U": 0.88}, "threshold_shift_V": 1.978, "largest_force_left_eV_per_angstrom": 0.101, "dopants": {"U": {"effective_coordination_number": 3.7, "oxygen_bond_angstrom": 1.96, "share_of_its_oxygens_on_Si": 0.2, "share_of_its_oxygens_on_Hf": 0.3}}, "Si_O_Si_bridges": 43, "oxygens_on_one_Si": 10, "O_O_bonds": 0}, "structure_from_the_learned_potentials": {"cell_angstrom": [10.5, 10.5, 33.0], "elements": "Si Si O O Si O Si O O O O O Si O O O Si O O O O Si O O Si O O O O O Si O O O O O O Si O O Si O O O Si O O O O O O Si O Si O O O Si O Si Si O Si Si Si Si Si O Si O Si O O O O Hf O Hf O O Hf O O Hf Hf Hf O Hf Hf O Hf O O O O O O O O Hf Hf O O O Hf Hf O Hf O O O O O Hf O O Hf Hf O O O Hf O O O O O Hf O O O Hf Hf O O O O Hf Hf Hf O O O O O O O O O O O O O O U O U U O U O O U O O U U U O U O U U O O O O O O U O O O O O O O O O O O O", "tags": "111011001010100101001111001110011000111011100111001000000111101000000110222122221111121121111222212122212212221121122211112111211122212211212121111111111111111111111111111111111111111111111111", "positions_angstrom": [[9.035, 8.134, 11.307], [3.108, 7.553, 11.544], [9.736, 7.907, 9.896], [8.092, 8.083, 7.92], [2.202, 4.81, 10.603], [5.92, 3.258, 20.328], [3.524, 4.917, 7.945], [3.116, 3.634, 7.001], [0.771, 0.353, 12.862], [4.098, 6.416, 5.453], [4.824, 2.396, 12.132], [0.769, 2.7, 6.024], [1.074, 9.567, 11.94], [2.774, 8.664, 6.423], [2.64, 6.227, 7.586], [7.741, 1.252, 9.719], [5.498, 5.743, 6.085], [2.118, 6.356, 11.074], [1.29, 6.825, 5.497], [4.812, 10.078, 6.017], [1.36, 9.782, 10.339], [3.913, 3.502, 12.863], [8.421, 6.672, 11.557], [3.589, 8.421, 10.263], [6.309, 0.128, 6.211], [5.06, 5.32, 7.592], [8.128, 1.306, 12.183], [3.39, 0.634, 10.808], [3.375, 4.619, 9.498], [6.863, 2.955, 7.655], [2.055, 2.389, 6.98], [5.247, 2.067, 9.523], [3.301, 2.929, 14.227], [10.346, 6.828, 7.838], [1.585, 2.335, 8.538], [8.13, 5.674, 8.932], [0.062, 6.873, 19.825], [7.462, 0.35, 11.038], [5.531, 10.277, 15.842], [6.619, 6.899, 6.029], [0.255, 2.942, 9.262], [0.788, 4.37, 9.912], [8.531, 3.654, 14.072], [3.594, 10.123, 8.452], [2.75, 7.057, 6.192], [0.389, 3.754, 12.869], [8.439, 4.038, 11.091], [3.71, 4.988, 16.463], [6.418, 1.572, 5.452], [9.166, 7.465, 5.597], [10.297, 2.048, 10.511], [3.431, 10.082, 6.846], [10.021, 4.987, 6.087], [7.791, 7.989, 6.312], [2.642, 0.963, 6.482], [6.151, 4.342, 5.478], [6.517, 0.387, 7.796], [5.602, 5.999, 12.568], [7.977, 9.34, 11.17], [2.954, 9.861, 9.908], [4.807, 1.366, 10.931], [9.66, 3.036, 8.007], [7.804, 5.424, 10.642], [9.029, 7.041, 8.759], [10.364, 6.546, 6.227], [6.956, 3.012, 6.021], [6.589, 1.735, 8.682], [8.534, 3.008, 5.625], [9.867, 3.431, 6.432], [2.731, 3.925, 11.838], [7.705, 3.315, 15.391], [7.341, 9.453, 5.759], [5.983, 7.435, 27.542], [8.376, 9.184, 25.535], [3.176, 0.434, 27.489], [2.893, 5.678, 23.348], [5.654, 2.185, 25.731], [9.792, 0.431, 26.02], [5.983, 0.435, 27.542], [3.126, 9.186, 25.532], [5.386, 7.011, 18.471], [1.846, 8.577, 20.782], [4.02, 2.228, 21.828], [8.361, 2.267, 23.408], [8.348, 9.057, 23.319], [7.127, 9.184, 27.119], [9.188, 1.084, 14.413], [5.619, 3.962, 22.229], [4.541, 7.435, 26.015], [8.852, 7.626, 17.24], [2.781, 9.273, 23.49], [4.908, 4.707, 13.235], [1.732, 7.556, 23.351], [5.654, 5.684, 25.73], [3.125, 2.186, 25.533], [0.734, 0.432, 27.545], [3.125, 5.688, 25.533], [6.624, 1.823, 22.536], [8.424, 3.936, 27.494], [8.13, 5.711, 23.434], [1.879, 5.682, 27.12], [5.983, 3.936, 27.544], [0.404, 9.183, 25.732], [1.655, 5.525, 15.124], [7.128, 5.684, 27.12], [1.879, 2.182, 27.12], [10.483, 2.0, 18.558], [7.128, 2.184, 27.12], [0.733, 3.933, 27.548], [3.174, 3.935, 27.488], [9.623, 7.472, 23.821], [0.839, 8.677, 14.937], [8.375, 2.186, 25.536], [5.352, 0.411, 22.057], [2.504, 0.668, 19.688], [3.175, 7.435, 27.491], [9.791, 7.432, 26.02], [4.542, 3.936, 26.016], [0.926, 7.14, 17.274], [9.578, 3.976, 23.93], [4.254, 3.895, 23.895], [2.877, 2.12, 23.49], [0.403, 5.683, 25.733], [4.34, 0.466, 23.893], [7.072, 3.98, 23.636], [3.327, 4.041, 19.584], [0.403, 2.183, 25.735], [5.548, 7.386, 22.245], [1.758, 3.787, 23.247], [3.723, 7.617, 15.143], [0.735, 7.432, 27.545], [1.88, 9.181, 27.119], [9.791, 3.932, 26.021], [6.635, 9.39, 22.229], [8.424, 7.435, 27.495], [8.424, 0.433, 27.493], [7.693, 10.224, 17.988], [0.243, 7.357, 21.893], [4.543, 0.436, 26.017], [0.13, 4.008, 22.035], [5.654, 9.186, 25.729], [7.294, 7.576, 19.319], [8.375, 5.687, 25.535], [6.728, 5.721, 21.881], [4.251, 7.42, 23.856], [8.087, 9.26, 15.137], [8.338, 2.446, 16.712], [6.567, 2.166, 15.05], [4.42, 7.051, 12.277], [6.58, 6.63, 13.683], [8.604, 4.702, 19.003], [4.945, 7.673, 20.336], [1.314, 4.582, 17.685], [2.272, 8.6, 12.475], [1.62, 5.476, 19.366], [5.968, 2.383, 17.875], [7.27, 3.685, 18.408], [2.462, 3.694, 15.996], [4.566, 9.143, 18.3], [7.063, 0.584, 16.358], [7.325, 4.683, 16.191], [9.101, 0.385, 23.835], [4.112, 2.265, 19.486], [6.246, 5.556, 11.11], [2.136, 9.744, 17.484], [3.278, 9.08, 19.63], [9.538, 2.688, 12.429], [2.293, 7.207, 16.103], [9.532, 5.691, 21.968], [8.96, 8.449, 19.052], [9.23, 6.762, 14.568], [7.704, 7.02, 15.453], [1.083, 0.781, 17.878], [10.187, 8.688, 12.301], [0.674, 3.923, 20.12], [5.883, 0.207, 11.264], [10.128, 0.022, 16.609], [7.066, 7.435, 23.688], [10.399, 9.623, 19.112], [10.067, 9.982, 14.598], [4.299, 5.605, 22.008], [3.143, 2.157, 17.68], [9.256, 8.69, 21.505], [9.442, 2.487, 21.796], [4.005, 9.308, 21.93], [1.776, 0.465, 23.309], [6.19, 7.359, 16.605], [1.2, 2.302, 15.904], [1.659, 5.767, 21.602], [3.223, 6.907, 18.57], [5.815, 5.158, 18.549], [5.061, 0.549, 20.034]]}, "structure_after_r2SCAN": {"cell_angstrom": [10.5, 10.5, 33.0], "elements": "Si Si O O Si O Si O O O O O Si O O O Si O O O O Si O O Si O O O O O Si O O O O O O Si O O Si O O O Si O O O O O O Si O Si O O O Si O Si Si O Si Si Si Si Si O Si O Si O O O O Hf O Hf O O Hf O O Hf Hf Hf O Hf Hf O Hf O O O O O O O O Hf Hf O O O Hf Hf O Hf O O O O O Hf O O Hf Hf O O O Hf O O O O O Hf O O O Hf Hf O O O O Hf Hf Hf O O O O O O O O O O O O O O U O U U O U O O U O O U U U O U O U U O O O O O O U O O O O O O O O O O O O", "tags": "111011001010100101001111001110011000111011100111001000000111101000000110222122221111121121111222212122212212221121122211112111211122212211212121111111111111111111111111111111111111111111111111", "positions_angstrom": [[9.023, 8.113, 11.303], [3.126, 7.558, 11.579], [9.748, 7.886, 9.911], [8.092, 8.083, 7.92], [2.196, 4.8, 10.587], [5.75, 3.16, 20.495], [3.524, 4.917, 7.945], [3.116, 3.634, 7.001], [0.684, 0.245, 12.999], [4.098, 6.416, 5.453], [4.815, 2.4, 12.139], [0.769, 2.7, 6.024], [1.057, 9.523, 11.999], [2.774, 8.664, 6.423], [2.64, 6.227, 7.586], [7.741, 1.263, 9.733], [5.498, 5.743, 6.085], [2.17, 6.319, 11.154], [1.29, 6.825, 5.497], [4.812, 10.078, 6.017], [1.346, 9.803, 10.411], [3.823, 3.462, 12.826], [8.37, 6.672, 11.559], [3.549, 8.421, 10.276], [6.309, 0.128, 6.211], [5.06, 5.32, 7.592], [8.142, 1.261, 12.216], [3.396, 0.628, 10.817], [3.389, 4.63, 9.506], [6.863, 2.955, 7.655], [2.055, 2.389, 6.98], [5.251, 2.062, 9.532], [3.193, 2.86, 14.18], [10.346, 6.828, 7.838], [1.585, 2.335, 8.538], [8.13, 5.674, 8.932], [-0.161, 6.765, 20.002], [7.469, 0.352, 11.04], [5.507, 10.197, 16.275], [6.619, 6.899, 6.029], [0.263, 2.972, 9.243], [0.783, 4.418, 9.863], [8.537, 3.49, 14.226], [3.594, 10.123, 8.452], [2.75, 7.057, 6.192], [0.251, 3.897, 12.801], [8.384, 4.038, 11.14], [3.56, 4.801, 16.472], [6.418, 1.572, 5.452], [9.166, 7.465, 5.597], [10.302, 2.122, 10.538], [3.431, 10.082, 6.846], [10.021, 4.987, 6.087], [7.791, 7.989, 6.312], [2.642, 0.963, 6.482], [6.151, 4.342, 5.478], [6.517, 0.387, 7.796], [5.552, 5.973, 12.595], [8.0, 9.345, 11.171], [2.936, 9.869, 9.911], [4.811, 1.363, 10.936], [9.66, 3.036, 8.007], [7.761, 5.424, 10.637], [9.029, 7.041, 8.759], [10.364, 6.546, 6.227], [6.956, 3.012, 6.021], [6.589, 1.735, 8.682], [8.534, 3.008, 5.625], [9.867, 3.431, 6.432], [2.639, 3.814, 11.786], [7.671, 3.165, 15.518], [7.341, 9.453, 5.759], [5.789, 7.263, 27.738], [8.182, 9.012, 25.73], [2.982, 0.262, 27.685], [2.68, 5.49, 23.523], [5.46, 2.013, 25.927], [9.598, 0.259, 26.216], [5.789, 0.263, 27.738], [2.932, 9.014, 25.728], [5.218, 6.831, 18.594], [1.687, 8.336, 20.949], [3.858, 2.026, 22.007], [8.209, 2.094, 23.583], [8.159, 8.888, 23.511], [6.933, 9.012, 27.315], [8.987, 0.829, 14.517], [5.444, 3.788, 22.43], [4.347, 7.263, 26.211], [8.661, 7.471, 17.461], [2.623, 9.083, 23.68], [4.734, 4.728, 13.214], [1.55, 7.386, 23.531], [5.46, 5.512, 25.926], [2.931, 2.014, 25.729], [0.54, 0.26, 27.741], [2.931, 5.516, 25.729], [6.479, 1.658, 22.696], [8.23, 3.764, 27.69], [7.938, 5.546, 23.629], [1.685, 5.51, 27.316], [5.789, 3.764, 27.74], [0.21, 9.011, 25.928], [1.376, 5.164, 15.335], [6.934, 5.512, 27.316], [1.684, 2.01, 27.316], [10.507, 1.813, 18.674], [6.934, 2.012, 27.316], [0.539, 3.761, 27.744], [2.98, 3.763, 27.684], [9.43, 7.306, 24.02], [0.739, 8.512, 15.076], [8.181, 2.014, 25.732], [5.194, 0.25, 22.249], [2.378, 0.453, 19.806], [2.981, 7.263, 27.687], [9.597, 7.26, 26.216], [4.348, 3.764, 26.212], [0.697, 6.654, 17.471], [9.417, 3.818, 24.102], [4.074, 3.694, 24.092], [2.713, 1.936, 23.678], [0.209, 5.511, 25.929], [4.178, 0.284, 24.085], [6.903, 3.799, 23.828], [3.019, 3.757, 19.912], [0.209, 2.011, 25.931], [5.357, 7.22, 22.434], [1.583, 3.582, 23.396], [3.399, 7.418, 15.229], [0.541, 7.26, 27.741], [1.686, 9.009, 27.315], [9.597, 3.76, 26.217], [6.452, 9.209, 22.419], [8.23, 7.263, 27.69], [8.23, 0.261, 27.688], [7.602, 10.046, 18.268], [0.052, 7.186, 22.073], [4.349, 0.264, 26.213], [-0.055, 3.872, 22.194], [5.459, 9.014, 25.925], [7.024, 7.455, 19.523], [8.181, 5.515, 25.731], [6.533, 5.553, 22.088], [4.066, 7.27, 24.048], [7.931, 9.079, 15.287], [8.31, 2.328, 16.86], [6.524, 2.016, 15.214], [4.475, 7.139, 12.314], [6.548, 6.485, 13.771], [8.269, 4.77, 19.077], [4.66, 7.368, 20.507], [1.332, 4.221, 17.901], [2.264, 8.574, 12.522], [1.332, 5.364, 19.417], [5.901, 2.157, 18.069], [7.081, 3.564, 18.551], [2.388, 3.42, 16.032], [4.448, 8.96, 18.543], [7.126, 0.436, 16.494], [7.208, 4.516, 16.317], [8.917, 0.216, 24.041], [3.955, 2.092, 19.66], [6.21, 5.532, 11.146], [1.957, 9.39, 17.674], [3.142, 8.878, 19.846], [9.496, 2.705, 12.431], [2.046, 6.907, 16.237], [9.323, 5.536, 22.157], [8.7, 8.371, 19.233], [9.099, 6.644, 14.767], [7.541, 6.858, 15.612], [0.979, 0.506, 17.972], [10.175, 8.607, 12.338], [0.189, 3.993, 20.176], [5.892, 0.21, 11.283], [9.945, -0.15, 16.695], [6.87, 7.267, 23.885], [10.192, 9.499, 19.268], [9.944, 9.781, 14.657], [4.108, 5.42, 22.236], [3.071, 2.004, 17.848], [9.083, 8.549, 21.713], [9.294, 2.317, 21.971], [3.845, 9.128, 22.096], [1.625, 0.277, 23.486], [5.978, 7.174, 16.717], [1.201, 1.952, 15.95], [1.426, 5.557, 21.795], [3.03, 6.715, 18.611], [5.545, 4.941, 18.573], [4.937, 0.397, 20.233]]}, "run_times": ["melt and quench of 2 cells with the learned potential PET-MAD, 64 runs (192 atoms): 3,184 to 7,906 s each on 4 vCPUs (AMD EPYC, Intel Xeon).", "r²SCAN relaxation, 128 runs (192 atoms): 1,016 to 10,690 s each on 16 vCPUs (AMD EPYC, Intel Xeon).", "HSE06 single point, 4 runs (192 atoms): 844 to 1,442 s each on 16 vCPUs (AMD EPYC)."]}